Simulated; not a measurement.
{"formula": "PtCu5Au2", "space_group": "I4/mmm", "property": "optical response and colour of a metal", "method": {"name": "r²SCAN", "program": "dft", "known_error": "In our tests on 21 metals, its reflectance near 633 nm missed the measured one by 4 percentage points in the median, but by 19 to 28 in copper, TiN and AuAl₂, and in an earlier test by 38 in VN."}, "notes": ["The spectrum is that of independent particles, without local fields or spin–orbit coupling. The free electrons' damping isn't calculated, but taken as 0.1 eV. The transitions between bands are smeared by 0.1 eV, and their lifetimes, which would smooth peaks and dips, are left out.", "A reflectance is a flat surface's at normal incidence, and the colour is that of its mirror reflection in daylight. They and ε are means over polarisations. The film is free-standing and has that mean ε, and the sunlight is AM1.5G. The sphere is far smaller than the wavelength, and a value for a range is a mean over photon energy.", "r²SCAN puts the filled d bands of Cu and Au too high, so any transitions from them begin too low, in a true metal by some tenths of an eV.", "The lowest plasmon is taken as the first energy at which ε₁ rises through zero with an ε₂ under 2, or under 5 if that zero is sharp."], "values": {"unscreened_plasma_energy_of_free_electrons_eV": 6.9, "least_unscreened_plasma_energy_over_polarisations_eV": 6.64, "polarisation_of_plasmon_and_onset": "along c", "lowest_plasmon_eV": null, "interband_onset_eV": null, "reflectance_percent": {"450 nm": 55, "550 nm": 62, "633 nm": 67, "650 nm": 68}, "permittivity_at_633_nm": {"ε1": -11, "ε2": 14}, "interband_ε2": {"0.5 eV": 35, "0.75 eV": 40, "1 eV": 33, "1.25 eV": 19, "1.5 eV": 17, "2 eV": 13, "3 eV": 8.7, "5 eV": 5.4}, "plasmonic_quality_−ε1/ε2_at_633_nm": 0.77, "colour_CIELAB": {"L*": 83, "a*": 1, "b*": 6, "C*": 6}, "sunlight_absorbed_by_an_opaque_piece_percent": 29, "daylight_through_a_10_nm_film_percent": 31, "width_of_hyperbolic_range_eV": 0.0, "absorption_of_a_small_sphere_in_water_um2_per_um3": {"400 to 700 nm": 22, "700 to 1350 nm": 3.9}, "mean_interband_ε2_from_800_to_2500_nm": 28}, "structure": {"cell": {"a": 3.873, "c": 14.458}, "sites": [["Pt", "2a", 0, 0, 0], ["Cu", "2b", 0, 0, 0.5], ["Cu", "8g", 0, 0.5, 0.1179], ["Au", "4e", 0, 0, 0.2493]], "relaxed_in": "r²SCAN", "starting_structure": "a calculated one from the Alexandria database"}, "ground_state": {"method": "r²SCAN", "program": "dft", "energy_above_hull_meV_per_atom": 18, "magnetic_order": "none"}, "notes_on_the_results": {"notes": ["The free electrons' plasma energy is 6.90 eV (6.6 across c and 7.4 along c). The plasmon is given for light polarised along c, where the crystal conducts best. That polarisation's ε₁ first rises through zero at 5.10 eV, but with an ε₂ of 4.6 that is too damped to count as a plasmon. With such a loss a zero counts only if its width is under a fifth of its energy, and this one's width is 4.30 eV. That polarisation has no plasmon up to 24 eV.", "For light polarised along c, the ε₂ of the transitions between bands is already over 1 at 0.3 eV, the lowest energy that is looked at, so no onset is given.", "At 633 nm, depending on the polarisation, it reflects 68% across c and 64% along c, a contrast of 4 points.", "The absorption of a small sphere of it in water has no strong, clear peak between 0.5 and 5 eV, but rises to 77 μm² per μm³ by 5 eV. The sphere's plasmon needs ε₁ near −3.5 and a small ε₂.", "From 6.43 eV to 8 eV, the highest that is looked at, ε₁ is negative for one polarisation and positive for another, and that is the widest of several such stretches. But to count as hyperbolic it has to be larger in size than ε₂ in both, and no such range is 0.05 eV wide. Within that stretch it comes nearest at 6.84 eV, where ε is −0.31 + 3.9i across c and 0.23 + 4.1i along c."]}, "run_times": {"this_property": ["r²SCAN single point with independent-particle optics (8 atoms, 512 k-points, 118 bands, k·p interpolation between the k-points): 91 s on 4 vCPUs (AMD EPYC)."]}}